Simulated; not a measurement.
{"formula": "LaRhZn", "space_group": "Pnma", "property": "orbital make-up of the electronic states", "method": {"name": "r²SCAN, with Löwdin's projections of the states", "program": "our DFT code", "known_error": "In our tests on 61 crystals, our DFT code and VASP agreed within 0.05 eV on a centre and 1 point on a share nine times in ten, but another choice of orbitals often changes a share by 10 to 60% of itself, and typically moves a centre by 0.1 eV, or by 0.3 for an early metal's d and 0.7 for a metal's p."}, "notes": ["Our DFT code projects the states on free atoms' orbitals, made orthogonal by Löwdin's method, and our own script averages over energy, so counts and shares are approximate.", "A shell's centre is the mean energy of the middle 80% of its filled states, over all its element's atoms, and its marks are the means around their 10% and 90% points. Its count includes its share of the bonds, so a formally empty shell has one too.", "In our tests against measurement (in arXiv:1505.05245 and arXiv:2007.11150), r²SCAN put the d states of Zn and Cd 1.6 to 3.2 eV too high.", "Energies are from the Fermi level, and states are counted down to −12 eV, or −17 for La 5d and Zn 3d. A shell may have gaps between its marks, so its centre is a mean and needn't be a level. Weight in a distant band can pull a mark far out, and the centre too.", "Densities of states are of both spins, and are converged to about 5%, except beside narrow peaks and in dips. Those at the Fermi level are averaged over about 0.1 eV, so beside a steep edge they take in its tail.", "The rest of the states lies in shells that aren't named, such as most elements' outer s, or in no orbital, as between the atoms. Most metals' empty p shells aren't projected on, so their neighbours' counts and shares take in part of that weight.", "The d shell of La is wide enough to take in part of the neighbours' states, so its weight in the filled states and at the Fermi level can be too high.", "The f shell of La is empty in the free atom, so its count is mixed in from other states, and its weight in the filled states and at the Fermi level depends much on the projection.", "The remaining notes are on the crystal's structure and ground state.", "A crystal with this formula and space group has been made, but this one began from another, predicted structure, and needn't have the same arrangement of atoms."], "caution": "The crystal's structure or ground state is in some doubt; see the notes after the results.", "values": {"filled_shells": {"La 5d": {"electrons_per_atom": 2.4, "centre_eV": -2.42, "lower_mark_eV": -5.2, "upper_mark_eV": -0.5}, "La 4f": {"electrons_per_atom": 0.2, "centre_eV": -1.82, "lower_mark_eV": -3.6, "upper_mark_eV": -0.3}, "Rh 4d": {"electrons_per_atom": 8.5, "centre_eV": -2.28, "lower_mark_eV": -3.4, "upper_mark_eV": -1.4}, "Zn 3d": {"electrons_per_atom": 10.0, "centre_eV": -7.23, "lower_mark_eV": -7.4, "upper_mark_eV": -7.1}}, "states_at_the_fermi_level_per_eV_per_atom": 0.49, "mean_states_per_eV_per_atom_in_ranges_from_the_fermi_level": {"−1.5 to 0 eV": 0.47, "−0.3 to 0 eV": 0.44, "0 to 0.3 eV": 0.56, "0 to 1.5 eV": 0.62}, "shares_at_the_fermi_level_percent": {"La 5d": 43, "Rh 4d": 17, "La 4f": 6, "the rest": 34}, "states_at_the_fermi_level_per_eV_per_atom_of_its_element": {"La 5d": 0.63, "La 4f": 0.085, "Rh 4d": 0.25, "Zn 3d": 0.007}}, "structure": {"cell": {"a": 7.155, "b": 4.13, "c": 8.33}, "sites": [["La", "4c", 0.0399, 0.25, 0.1873], ["Rh", "4c", 0.2591, 0.25, 0.8784], ["Zn", "4c", 0.1314, 0.25, 0.5596]], "relaxed_in": "r²SCAN", "starting_structure": "a calculated one from the Alexandria database"}, "ground_state": {"method": "r²SCAN", "program": "our DFT code", "energy_above_hull_meV_per_atom": 7, "magnetic_order": "none"}, "notes_on_the_results": {"notes": ["Within 1.5 eV of the Fermi level the density of states, per eV and atom and averaged over about 0.1 eV, is highest (0.82) at the lower end of that range. Within 1.5 eV of the Fermi level it is lowest (0.36) at −0.60 eV.", "The remaining notes are on the crystal's structure and ground state.", "The crystal lies 7 meV per atom above another structure of this formula, one from the Materials Project in space group Pnma too but with its atoms arranged differently."]}, "run_times": {"this_property": ["Our DFT code, r²SCAN single point with density of states (12 atoms, 225 k-points, 1,152-point k-mesh for the density of states): 42 s on 16 vCPUs (Intel Xeon)."]}}